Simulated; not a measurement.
{"formula": "InGa2N3", "space_group": "Cc", "property": "piezoelectric response", "method": {"name": "r²SCAN, from the Berry phases and stresses of strained cells, the Born charges and the vibrations at Γ, at 0 K", "program": "dft", "known_error": "In our tests of r²SCAN on three crystals like wurtzite, d₃₃ was 2 to 20% from the measured one, and a soft crystal's coefficients, or those whose electrons' and atoms' parts largely cancel, can be much further off."}, "notes": ["The coefficients are the independent ones of one domain, in Voigt's notation, with x along a and y in the plane of a and b. e is for a held strain, and d for a free crystal. Both change sign in the inverted crystal.", "The remaining notes are on the crystal's structure and ground state.", "The gap in r²SCAN is typically 20 to 30% too narrow, by our tests."], "structure": {"cell": {"a": 5.701, "b": 9.916, "c": 5.679, "beta": 109.04}, "sites": [["In", "4a", 0, 0.0869, 0], ["Ga", "4a", 0.0009, 0.4173, 0.9982], ["Ga", "4a", 0.4985, 0.2455, 0.9978], ["N", "4a", 0.359, 0.4033, 0.1035], ["N", "4a", 0.3635, 0.2354, 0.6303], ["N", "4a", 0.3991, 0.0815, 0.1325]], "relaxed_in": "r²SCAN", "starting_structure": "a calculated one from the Alexandria database"}, "values": {"largest_longitudinal_e_C_per_m2": 0.57, "largest_longitudinal_d_pC_per_N": 2.3, "largest_shear_d_pC_per_N": 4.0, "size_of_hydrostatic_d_pC_per_N": 0.2, "largest_longitudinal_g_mV_m_per_N": 22.1, "largest_thickness_coupling_k2_percent": 1.0, "largest_shear_thickness_coupling_k2_percent": 1.9, "largest_clamped_film_e31f_C_per_m2": 0.53, "largest_harvesting_figure_GPa": 2.8, "e_C_per_m2": {"e11": 0.39, "e12": -0.45, "e13": 0.01, "e15": 0.26, "e24": 0.25, "e26": -0.42, "e31": 0.26, "e32": 0.27, "e33": -0.57, "e35": -0.03}, "d_pC_per_N": {"d11": 1.7, "d12": -1.8, "d13": 0.1, "d15": 1.7, "d24": 1.6, "d26": -3.5, "d31": 1.1, "d32": 1.0, "d33": -2.3, "d35": -0.4}, "elastic_constants_GPa": {"C11": 323, "C12": 118, "C13": 86.8, "C22": 323, "C23": 90.2, "C33": 338, "C44": 78.8, "C55": 74.3, "C66": 102, "C15": 38.7, "C25": -35.7, "C35": 0.6, "C46": -36.8}}, "ground_state": {"method": "r²SCAN", "program": "dft", "energy_above_hull_meV_per_atom": 37, "magnetic_order": "none"}, "notes_on_the_results": {"notes": ["The longitudinal e is largest in size along (x, y, z) = (0.01, 0.00, 1.00), at −0.57 C/m². Of that, +1.01 comes from the electrons with the atoms held, and −1.58 from the atoms' shifts, to which the vibration at 503 cm⁻¹ (86% N and 11% Ga, by kinetic energy) gives −1.34.", "A plate's most nearly longitudinal thickness vibration has a coupling k² of up to 1.0%, with the plate's normal along (x, y, z) = (0.01, 0.00, 1.00). Along it, the static permittivity with the cell held is 11.4, and the stiffness against stretching is 338 GPa. A shear thickness vibration's k² is up to 1.9%, with the normal along (x, y, z) = (−0.29, 0.50, 0.81). Its motion is along (x, y, z) = (−0.40, 0.70, −0.59), with an e of 0.50 C/m² in size and a stiffness at zero field of 127 GPa. The static permittivity along that normal is 11.3.", "In a film that its substrate holds in the plane, the transverse coefficient e₃₁,f, which is the charge on its faces for a stretch in the plane, is up to 0.53 C/m² in size, with the film's normal along (x, y, z) = (−0.84, 0.00, 0.55). With that normal, e₃₁,f is +0.53 C/m² for a stretch along (x, y, z) = (0.00, 1.00, 0.00), against −0.49 for one across that. Of the +0.53, −0.86 comes from the electrons with the atoms held, and +1.39 from the atoms' shifts, to which the vibration at 503 cm⁻¹ (86% N and 11% Ga, by kinetic energy) gives +0.75. The harvesting figure e₃₁,f²/ε is up to 2.8 GPa, with the normal along (x, y, z) = (−0.84, 0.00, 0.55), where the film's relative permittivity is 11.3.", "In size, the largest longitudinal d is 2.3 pC/N, along (x, y, z) = (0.03, 0.00, 1.00). The largest voltage coefficient g of a plate with electrodes on its faces, which is d over the free crystal's permittivity, both along its normal, is 22.1 mV m/N, along (x, y, z) = (−0.49, 0.82, 0.29). The largest shear coefficient of any cut is 4.0 pC/N in size, with the field along (x, y, z) = (−0.82, 0.00, 0.58), and the shear in the plane normal to the field. The hydrostatic coefficient, which is the polarisation that an equal pressure on all sides gives, is 0.2 pC/N in size.", "The remaining notes are on the crystal's structure and ground state.", "Another structure of this formula, one from the Materials Project in space group Cmc2_1, lies 25 meV per atom below the crystal."]}, "run_times": {"this_property": ["r²SCAN DFPT Γ-point phonons, permittivity and Born charges with their ground state (12 atoms, 160 k-points, 900-point k-mesh for the density and further k-points of its own for the field's response): 3.8 min on 16 vCPUs (AMD EPYC).", "r²SCAN single point with Berry-phase polarisation, 5 runs (12 atoms, 6×6×6 k-mesh): 19 to 23 s each on 4 vCPUs (AMD EPYC), summing to 1.8 min.", "r²SCAN single point with Berry-phase polarisation, 4 runs (12 atoms, 6×6×6 k-mesh): 10 to 13 s each on 16 vCPUs (AMD EPYC), summing to 45 s.", "Together these used 79 vCPU-minutes."]}}